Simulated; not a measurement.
{"series": "A surface atom takes a neighbour's end group (the surface: Si(100)-(2×1), with one X on each dimer atom; the site: 1; the atom's end groups: X₃; the atom's bonds to the solid: 1; the earlier steps: 2 × HX; the group that moves: X)", "what_changes": "the halogen X", "about": "These values are gathered from the members' own records, and the series may have further members that aren't given here. A pair of members is compared in the methods that have both. The methods disagree on it if two put it in opposite orders, each by more than any stated margin, and it's otherwise too close to tell if one is within that margin. Signs are counted likewise. A percentage is null where the mean size is within the margin. Agreement between methods doesn't show that they're right.", "quantities": [{"quantity": "the barrier from the lowest earlier minimum on the surface to the saddle, in eV", "methods_and_checks": ["Plane-wave PAW DFT on slabs in the DFT code, with no zero-point terms. A learned potential proposed the structures, r²SCAN+rVV10 converged them, and any other method is a single point on those. Against seven measured activation energies of eliminations from silanes, halodisilanes and germanes in the gas, r²SCAN+rVV10 with zero-point terms was off by 0.18 eV on average (8%), and missed our mark on the changes between like reactions (0.28 eV off, or about 100% of their mean size). On those molecules ωB97M-V (7%) and CCSD(T) (5%) met our marks. Taking SiF₂, SiCl₂, GeCl₂ or GeBr₂ out of a whole dimer on a perfect (100) terrace needed about twice the energy that their measured desorption temperatures imply (2.1 eV or 93% more, for an assumed prefactor of 10¹⁴ per second), which missed our mark, so a real face probably loses them by another route. RPBE has no dispersion term, so can put a state that dispersion binds, as it does a large adsorbed molecule, far too high. The methods' agreement is therefore also counted without it. A value “on a cluster” is a hybrid's on the slab, corrected to the named method on a cluster that is cut from it, and so isn't independent of that hybrid's."], "members": [{"member": "Cl", "note": "Its own record lists a doubt. Earlier steps left its group in a pit, and the value includes the relief of any strain there. Its layer is crowded, and the value includes that strain or its relief.", "r²SCAN+rVV10": 1.52, "CCSD(T) on a cluster": 1.68, "HSE06-D3(BJ)": 1.56, "rev-vdW-DF2": 1.31, "RPBE": 0.73, "ωB97M-V on a cluster": 1.68}, {"member": "Br", "note": "Its own record lists a doubt. Earlier steps left its group in a pit, and the value includes the relief of any strain there. Its layer is crowded, and the value includes that strain or its relief.", "r²SCAN+rVV10": 0.65, "HSE06-D3(BJ)": 0.95, "rev-vdW-DF2": 0.49, "RPBE": -0.1}], "agreement": {"margin": 0.03, "all methods but CCSD(T) on a cluster and RPBE and ωB97M-V on a cluster": {"on_each_member's_sign": {"agree": 2, "disagree": 0}, "on_each_pair's_order": {"agree": 1, "disagree": 0}}, "all methods": {"on_each_member's_sign": {"agree": 1, "disagree": 1}, "on_each_pair's_order": {"agree": 1, "disagree": 0}}, "HSE06-D3(BJ) against r²SCAN+rVV10": {"on_each_member's_sign": {"agree": 2, "disagree": 0}, "on_each_pair's_order": {"agree": 1, "disagree": 0}, "mean_difference": 0.17, "mean_absolute_difference_as_percent_of_the_mean_size": 15.7, "mean_absolute_difference_in_changes_between_members_as_percent_of_their_mean_size": 29.9}, "rev-vdW-DF2 against r²SCAN+rVV10": {"on_each_member's_sign": {"agree": 2, "disagree": 0}, "on_each_pair's_order": {"agree": 1, "disagree": 0}, "mean_difference": -0.185, "mean_absolute_difference_as_percent_of_the_mean_size": 17.1, "mean_absolute_difference_in_changes_between_members_as_percent_of_their_mean_size": 5.7}, "RPBE against r²SCAN+rVV10": {"on_each_member's_sign": {"agree": 1, "disagree": 1}, "on_each_pair's_order": {"agree": 1, "disagree": 0}, "mean_difference": -0.77, "mean_absolute_difference_as_percent_of_the_mean_size": 71.0, "mean_absolute_difference_in_changes_between_members_as_percent_of_their_mean_size": 4.6}}}, {"quantity": "the largest rise on the whole way from the reactants to the products, any desorption included, in eV", "methods_and_checks": ["Plane-wave PAW DFT on slabs in the DFT code, with no zero-point terms. A learned potential proposed the structures, r²SCAN+rVV10 converged them, and any other method is a single point on those. Against seven measured activation energies of eliminations from silanes, halodisilanes and germanes in the gas, r²SCAN+rVV10 with zero-point terms was off by 0.18 eV on average (8%), and missed our mark on the changes between like reactions (0.28 eV off, or about 100% of their mean size). On those molecules ωB97M-V (7%) and CCSD(T) (5%) met our marks. Taking SiF₂, SiCl₂, GeCl₂ or GeBr₂ out of a whole dimer on a perfect (100) terrace needed about twice the energy that their measured desorption temperatures imply (2.1 eV or 93% more, for an assumed prefactor of 10¹⁴ per second), which missed our mark, so a real face probably loses them by another route. RPBE has no dispersion term, so can put a state that dispersion binds, as it does a large adsorbed molecule, far too high. The methods' agreement is therefore also counted without it. A value “on a cluster” is a hybrid's on the slab, corrected to the named method on a cluster that is cut from it, and so isn't independent of that hybrid's."], "members": [{"member": "Cl", "note": "Its own record lists a doubt. Earlier steps left its group in a pit, and the value includes the relief of any strain there. Its layer is crowded, and the value includes that strain or its relief.", "r²SCAN+rVV10": 1.52, "CCSD(T) on a cluster": 1.68, "HSE06-D3(BJ)": 1.56, "rev-vdW-DF2": 1.31, "RPBE": 0.73, "ωB97M-V on a cluster": 1.68}, {"member": "Br", "note": "Its own record lists a doubt. Earlier steps left its group in a pit, and the value includes the relief of any strain there. Its layer is crowded, and the value includes that strain or its relief.", "r²SCAN+rVV10": 0.65, "HSE06-D3(BJ)": 1.07, "rev-vdW-DF2": 0.55, "RPBE": 0.0}], "agreement": {"margin": 0.03, "all methods but CCSD(T) on a cluster and RPBE and ωB97M-V on a cluster": {"on_each_member's_sign": {"agree": 2, "disagree": 0}, "on_each_pair's_order": {"agree": 1, "disagree": 0}}, "all methods": {"on_each_member's_sign": {"agree": 1, "disagree": 0, "too_close_to_tell": 1}, "on_each_pair's_order": {"agree": 1, "disagree": 0}}, "HSE06-D3(BJ) against r²SCAN+rVV10": {"on_each_member's_sign": {"agree": 2, "disagree": 0}, "on_each_pair's_order": {"agree": 1, "disagree": 0}, "mean_difference": 0.23, "mean_absolute_difference_as_percent_of_the_mean_size": 21.2, "mean_absolute_difference_in_changes_between_members_as_percent_of_their_mean_size": 43.7}, "rev-vdW-DF2 against r²SCAN+rVV10": {"on_each_member's_sign": {"agree": 2, "disagree": 0}, "on_each_pair's_order": {"agree": 1, "disagree": 0}, "mean_difference": -0.155, "mean_absolute_difference_as_percent_of_the_mean_size": 14.3, "mean_absolute_difference_in_changes_between_members_as_percent_of_their_mean_size": 12.6}, "RPBE against r²SCAN+rVV10": {"on_each_member's_sign": {"agree": 1, "disagree": 0, "too_close_to_tell": 1}, "on_each_pair's_order": {"agree": 1, "disagree": 0}, "mean_difference": -0.72, "mean_absolute_difference_as_percent_of_the_mean_size": 66.4, "mean_absolute_difference_in_changes_between_members_as_percent_of_their_mean_size": 16.1}}}, {"quantity": "the reaction energy, in eV", "methods_and_checks": ["Plane-wave PAW DFT on slabs in the DFT code, with no zero-point terms. A learned potential proposed the structures, r²SCAN+rVV10 converged them, and any other method is a single point on those. Against seven measured activation energies of eliminations from silanes, halodisilanes and germanes in the gas, r²SCAN+rVV10 with zero-point terms was off by 0.18 eV on average (8%), and missed our mark on the changes between like reactions (0.28 eV off, or about 100% of their mean size). On those molecules ωB97M-V (7%) and CCSD(T) (5%) met our marks. Taking SiF₂, SiCl₂, GeCl₂ or GeBr₂ out of a whole dimer on a perfect (100) terrace needed about twice the energy that their measured desorption temperatures imply (2.1 eV or 93% more, for an assumed prefactor of 10¹⁴ per second), which missed our mark, so a real face probably loses them by another route. RPBE has no dispersion term, so can put a state that dispersion binds, as it does a large adsorbed molecule, far too high. The methods' agreement is therefore also counted without it. A value “on a cluster” is a hybrid's on the slab, corrected to the named method on a cluster that is cut from it, and so isn't independent of that hybrid's."], "members": [{"member": "Cl", "note": "Its own record lists a doubt. Earlier steps left its group in a pit, and the value includes the relief of any strain there. Its layer is crowded, and the value includes that strain or its relief.", "r²SCAN+rVV10": 1.07, "CCSD(T) on a cluster": 1.16, "HSE06-D3(BJ)": 1.35, "rev-vdW-DF2": 0.93, "RPBE": -0.89, "ωB97M-V on a cluster": 1.26}, {"member": "Br", "note": "Its own record lists a doubt. Earlier steps left its group in a pit, and the value includes the relief of any strain there. Its layer is crowded, and the value includes that strain or its relief. It's to the lowest product found. The path's own is +0.54 eV in r²SCAN+rVV10.", "r²SCAN+rVV10": 0.42, "HSE06-D3(BJ)": 0.98, "rev-vdW-DF2": 0.26, "RPBE": -2.06, "ωB97M-V on a cluster": 0.87}], "agreement": {"margin": 0.03, "all methods but CCSD(T) on a cluster and RPBE and ωB97M-V on a cluster": {"on_each_member's_sign": {"agree": 2, "disagree": 0}, "on_each_pair's_order": {"agree": 1, "disagree": 0}}, "all methods": {"on_each_member's_sign": {"agree": 0, "disagree": 2}, "on_each_pair's_order": {"agree": 1, "disagree": 0}}, "HSE06-D3(BJ) against r²SCAN+rVV10": {"on_each_member's_sign": {"agree": 2, "disagree": 0}, "on_each_pair's_order": {"agree": 1, "disagree": 0}, "mean_difference": 0.42, "mean_absolute_difference_as_percent_of_the_mean_size": 56.4, "mean_absolute_difference_in_changes_between_members_as_percent_of_their_mean_size": 43.1}, "rev-vdW-DF2 against r²SCAN+rVV10": {"on_each_member's_sign": {"agree": 2, "disagree": 0}, "on_each_pair's_order": {"agree": 1, "disagree": 0}, "mean_difference": -0.15, "mean_absolute_difference_as_percent_of_the_mean_size": 20.1, "mean_absolute_difference_in_changes_between_members_as_percent_of_their_mean_size": 3.1}, "RPBE against r²SCAN+rVV10": {"on_each_member's_sign": {"agree": 0, "disagree": 2}, "on_each_pair's_order": {"agree": 1, "disagree": 0}, "mean_difference": -2.22, "mean_absolute_difference_as_percent_of_the_mean_size": 298.0, "mean_absolute_difference_in_changes_between_members_as_percent_of_their_mean_size": 80.0}, "ωB97M-V on a cluster against r²SCAN+rVV10": {"on_each_member's_sign": {"agree": 2, "disagree": 0}, "on_each_pair's_order": {"agree": 1, "disagree": 0}, "mean_difference": 0.32, "mean_absolute_difference_as_percent_of_the_mean_size": 43.0, "mean_absolute_difference_in_changes_between_members_as_percent_of_their_mean_size": 40.0}}}]}